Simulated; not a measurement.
{"formula": "Cr2MnIr9", "space_group": "P-1", "property": "relaxed structure and formation energy", "method": {"name": "r²SCAN", "program": "dft", "known_error": "On magnetic metals in our tests, it missed measured formation enthalpies by 0.08 eV per atom and volumes by 2% on average. Its competing phases and elements may have used any of our builds. Put on one zero, their energies agreed within 0.13 meV per atom in nine of ten, but about one magnetic run in fifty ended in another state."}, "notes": ["A learned potential took the relaxation's first steps, and DFT finished it. No distortion of lower symmetry was looked for, except any that an order of spins or orbitals brings, so the crystal may be unstable against one.", "The values with spin–orbit coupling rest on a further run, with no atom moved and the spins started along c. All the others leave it out.", "The hull is built from a list of measured and predicted phases of these elements, in the same method. Most of those were relaxed by a learned potential and then loosely by DFT, which in a few left the potential's cell as it was.", "In our tests the cohesive energies of 22 transition metals missed by 0.4 eV per atom on average, and a compound carries its elements' errors in proportion.", "The states at the Fermi level are averaged over about 0.1 eV.", "A label such as Ir1 counts that element's sites, in the structure's order.", "The formation energy is relative to antiferromagnetic bcc Cr, antiferromagnetic δ-Mn (lower in r²SCAN than its usual form) and fcc Ir.", "Our list of phases has no other structure of this formula, so none was compared.", "r²SCAN puts the magnetic metals Cr, Fe and Co too low in energy beside many of their compounds, so one that has been made can seem unstable, most of all where that element is among its competing phases. In our tests, the formation energies of CoSb, Co₂P, Zr₂Co, HfCo₂, FeGe, FeSi and Cr₃Si lay about 0.1 to 0.2 eV per atom above measured ones, but those of Pt's alloys with Cr or Fe (CrPt₃, FePt, FePt₃ and Fe₃Pt) lay about as far below.", "r²SCAN can give a metal moments that are too large, or that the real one lacks, and can choose the wrong order."], "values": {"formation_energy_eV_per_atom": -0.154, "energy_above_hull_meV_per_atom": 96, "cohesive_energy_eV_per_atom": 6.35, "band_gap_eV": 0.0, "states_at_fermi_level_per_eV_per_atom": 0.77, "unenhanced_sommerfeld_coefficient_mJ_per_K2_per_mol_of_atoms": 1.82, "density_g_per_cm3": 18.79, "volume_Å3_per_atom": 13.91, "magnetic_order": "antiferromagnetic", "kind_of_order_is_decided_in_this_method": true, "net_moment_μB_per_formula_unit": 0.0, "formation_energy_with_spin_orbit_eV_per_atom": -0.158, "band_gap_with_spin_orbit_eV": 0.0, "states_at_fermi_level_with_spin_orbit_per_eV_per_atom": 0.77, "dimensions_of_bonding": 3, "is_polar": false, "nearest_neighbours_Å": {"Cr–Ir": 2.65, "Ir–Ir": 2.65, "Mn–Ir": 2.67}, "neighbours": {"Cr": "9 Ir at 2.65 to 2.71 Å, 2 Cr at 2.67 and 2.75 Å and 1 Mn at 2.72 Å [cuboctahedron]", "Mn": "10 Ir at 2.67 to 2.71 Å and 2 Cr at 2.72 Å [cuboctahedron]", "Ir1": "2 Cr at 2.68 Å and 10 Ir at 2.69 to 2.72 Å [cuboctahedron]", "Ir2": "2 Cr at 2.66 and 2.68 Å, 9 Ir at 2.67 to 2.76 Å and 1 Mn at 2.68 Å [cuboctahedron]", "Ir3": "1 Cr at 2.66 Å, 1 Mn at 2.67 Å and 10 Ir at 2.69 to 2.77 Å [cuboctahedron]", "Ir4": "3 Cr (1 at 2.65, 1 at 2.66 and 1 at 2.67 Å), 8 Ir at 2.65 to 2.77 Å and 1 Mn at 2.70 Å [cuboctahedron]", "Ir5": "8 Ir at 2.65 to 2.74 Å, 2 Mn at 2.68 and 2.71 Å and 2 Cr at 2.71 Å [cuboctahedron]"}, "lowest_mixture_of_other_formulas": [{"formula": "CrIr3", "space_group": "Pm-3m", "share_of_atoms": 0.667, "formation_energy_eV_per_atom": -0.249, "structure_is_from": "the Materials Project"}, {"formula": "MnIr7", "space_group": "Fm-3m", "share_of_atoms": 0.222, "formation_energy_eV_per_atom": -0.144, "structure_is_from": "Alexandria"}, {"formula": "MnIr", "space_group": "P4/mmm", "share_of_atoms": 0.111, "formation_energy_eV_per_atom": -0.471, "structure_is_by_analogy": true}], "energy_above_that_mixture_meV_per_atom": 96}, "structure": {"cell": {"a": 4.68, "b": 6.011, "c": 6.055, "alpha": 84.08, "beta": 82.76, "gamma": 82.56}, "sites": [["Cr", "2i", 0.2465, 0.913, 0.5823], ["Mn", "1a", 0, 0, 0], ["Ir", "1h", 0.5, 0.5, 0.5], ["Ir", "2i", 0.0052, 0.3291, 0.6656], ["Ir", "2i", 0.2461, 0.5865, 0.9149], ["Ir", "2i", 0.2524, 0.2432, 0.2563], ["Ir", "2i", 0.4964, 0.1639, 0.8345]], "relaxed_in": "r²SCAN", "before_relaxation": {"source": "a calculated one from the Alexandria database", "space_group": "P-1", "cell": {"a": 4.687, "b": 6.009, "c": 6.051, "alpha": 84.14, "beta": 82.94, "gamma": 83.06}, "sites": [["Cr", "2i", 0.2514, 0.9146, 0.5812], ["Mn", "1a", 0, 0, 0], ["Ir", "1h", 0.5, 0.5, 0.5], ["Ir", "2i", 0, 0.3196, 0.6685], ["Ir", "2i", 0.2471, 0.5911, 0.9133], ["Ir", "2i", 0.2482, 0.2381, 0.2596], ["Ir", "2i", 0.4974, 0.1616, 0.8283]]}}, "run_times": {"relaxation_and_ground_state": ["The learned potential PET-OMat, first guess at the structure, which DFT may not use (12 atoms): 9 s on 4 vCPUs (AMD EPYC).", "r²SCAN single point (12 atoms, 60 k-points, spin-polarised): 29 s on 4 vCPUs (Intel Xeon).", "r²SCAN single point, 25 runs (spin-polarised): from 23 s (12 atoms, 300 k-points, light settings) to 2.0 min (24 atoms, 160 k-points, light settings) on 16 vCPUs (Intel Xeon), summing to 26 min.", "r²SCAN relaxation, 4 runs (spin-polarised): from 62 s (12 atoms, 240 k-points, 6 steps) to 1.8 min (12 atoms, 528 k-points, 4 steps) on 16 vCPUs (Intel Xeon), summing to 5.4 min.", "r²SCAN single point with band energies, 2 runs (24 atoms, 288 k-points, bands at 182 k-points, spin-polarised): 3.2 to 5.6 min each on 16 vCPUs (Intel Xeon).", "r²SCAN single point with density of states (24 atoms, 60 k-points, 480-point k-mesh for the density of states, spin-polarised): 2.5 min on 16 vCPUs (Intel Xeon).", "r²SCAN+SOC single point with density of states (24 atoms, 60 k-points, 480-point k-mesh for the density of states): 12 min on 16 vCPUs (Intel Xeon).", "Together these used 15 vCPU-hours."]}}